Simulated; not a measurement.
{"material": "Pb(111) on Al-ended Ta₂AlC(0001) (211 MAX structure)", "family": "metal films on conducting carbides and nitrides", "design": {"metal": "Pb(111)", "substrate": "Ta2AlC(0001):Al"}, "interface": "Pb(111) on Al-ended Ta₂AlC(0001) (211 MAX structure)", "metal_structure": "fcc", "model": "A clean film on a clean face, at 0 K. It is strained to a common cell with at least six of its atoms to a layer, and never to a smaller one or a multiple of that, even where the two lattices match, so it usually meets the face at many different sites. The work of adhesion is the work to part them, or twice the metal's surface energy if that is less. The contact angle follows from it by the Young–Dupré equation.", "method": "r²SCAN+rVV10 with PAW at 450 eV, in the DFT code. The learned potential PET-MAD searched for the face's reconstruction and the film's placing, and DFT relaxed the lowest that it found, with the ceramic's lower half held and the film's outer layers rigid. There is no dipole correction. Each material's crystal and surface energy, and an insulator's band edges, were calculated once beforehand, and aren't among this design's timed runs.", "check_against_measurements": {"summary": "The work of adhesion was compared with published wetting, mostly read at second hand (Samsonov 1980, Xiao 1996, Nicholas 1998, Frage 2002, and others). Nearly all is of liquid drops, whose works were divided by 0.78, the median ratio of the liquids' measured tensions to the calculated surface energies. Only six pairs on these crystals were scored, too few for a verdict. Changes between Ag, Cu, Co and Ni on TiN were 0.89 J/m² off, against 1.68 for predicting none. The one change of substrate was 2.7 J/m² off, against a single doubtful angle for Co on ZrN, so the least change is supported only for a change of metal. On TiN and TiC, Ag, Cu, Co and Sn came out 0.5 to 1.2 J/m² too high. Pairs that reacted in the laboratory or were disputed were left out, though some are allowed here, such as Co on TiC. The angle was not scored, and the height is unchecked. Those six are all on the rock salt structure. Two that were found later, Cu on Mo₂C and Ag on Ti₂SnC, were missed by 0.1 and 0.2 J/m². The second was calculated to wet fully, so its value is just twice silver's surface energy. The other structures are unchecked, as are films of Sb, Bi and compounds.", "properties": {"work of adhesion": {"bar": "missed, with an error in a change of 1.30 J/m² where at most 0.45 was allowed, on 4 independent changes where 8 were needed", "least_change_taken_as_resolved": "1.5 J/m²"}}}, "warnings": ["This face's ending names its highest atoms, or an ionic crystal's highest cation, which needn't make up its whole outer plane."], "work_of_adhesion_J_per_m2": 0.93, "work_to_part_J_per_m2": 1.59, "work_to_part_before_sides_relax_J_per_m2": 1.7, "work_to_part_by_PET_MAD_J_per_m2": 1.15, "given_back_as_sides_relax_J_per_m2": {"film": 0.1, "ceramic": 0.01}, "contact_angle_degrees": 0, "metal_surface_energy_J_per_m2": 0.47, "ceramic_surface_energy_mean_of_both_faces_J_per_m2": 2.78, "first_layer_above_highest_ceramic_atom_angstrom": 2.64, "first_layer_to_nearest_ceramic_atom": {"Pb–Al": {"least_angstrom": 2.86, "mean_angstrom": 2.92, "film_atoms": 7, "film_atoms_near_the_least": 7, "near_means_within_angstrom": 0.35}, "Pb–Ta": {"least_angstrom": 4.6, "mean_angstrom": 4.99, "film_atoms": 7, "film_atoms_near_the_least": 4, "near_means_within_angstrom": 0.35}, "Pb–C": {"least_angstrom": 6.1, "mean_angstrom": 6.23, "film_atoms": 7, "film_atoms_near_the_least": 7, "near_means_within_angstrom": 0.35}}, "in_the_top_angstrom_of_a_cell_of_the_bare_face": "1 Al", "area_angstrom2": 73.4, "film_principal_strains": [-0.0067, -0.0067], "angle_as_laid_between_film_shortest_in_plane_bond_and_face_shortest_repeat_degrees": 19.1, "k_mesh": [3, 3, 1], "crystals": ["Ta₂AlC is indexed in P63/mmc, with a = 3.069 Å, c = 13.909 Å, as DFT relaxed it. It started from the Materials Project's entry mp-1025441, which PET-MAD relaxed first."], "structure_relaxed_by_PET_MAD": {"cell_angstrom": [[9.206, 0.0, 0.0], [4.603, 7.973, 0.0], [0.0, 0.0, 34.271]], "elements": ["Al", "Al", "Al", "Al", "Al", "Al", "Al", "Al", "Al", "Ta", "Ta", "Ta", "Ta", "Ta", "Ta", "Ta", "Ta", "Ta", "C", "C", "C", "C", "C", "C", "C", "C", "C", "Ta", "Ta", "Ta", "Ta", "Ta", "Ta", "Ta", "Ta", "Ta", "Al", "Al", "Al", "Al", "Al", "Al", "Al", "Al", "Al", "Ta", "Ta", "Ta", "Ta", "Ta", "Ta", "Ta", "Ta", "Ta", "C", "C", "C", "C", "C", "C", "C", "C", "C", "Ta", "Ta", "Ta", "Ta", "Ta", "Ta", "Ta", "Ta", "Ta", "Pb", "Pb", "Pb", "Pb", "Pb", "Pb", "Pb", "Pb", "Pb", "Pb", "Pb", "Pb", "Pb", "Pb", "Pb", "Pb", "Pb", "Pb", "Pb", "Pb", "Pb", "Pb", "Pb", "Pb", "Pb", "Pb", "Pb", "Pb"], "positions_angstrom": [[4.631, 6.192, 17.186], [1.525, 0.868, 17.185], [3.05, 3.549, 17.176], [7.667, 6.211, 17.189], [4.55, 0.854, 17.197], [6.139, 3.595, 17.197], [10.749, 6.172, 17.178], [7.723, 0.858, 17.197], [9.228, 3.558, 17.179], [6.143, 7.086, 14.981], [3.072, 1.778, 14.988], [4.612, 4.429, 14.992], [9.207, 7.09, 14.992], [6.142, 1.77, 14.986], [7.682, 4.425, 14.989], [12.274, 7.083, 14.988], [9.209, 1.767, 14.991], [10.745, 4.428, 14.984], [13.813, 7.972, 13.73], [10.744, 2.657, 13.731], [12.28, 5.314, 13.731], [7.677, 7.974, 13.73], [4.609, 2.657, 13.733], [6.144, 5.313, 13.73], [10.745, 7.973, 13.734], [7.676, 2.656, 13.734], [9.211, 5.315, 13.731], [4.605, 6.201, 12.462], [1.536, 0.888, 12.461], [3.073, 3.545, 12.462], [7.675, 6.201, 12.462], [4.605, 0.886, 12.462], [6.139, 3.545, 12.462], [10.74, 6.204, 12.462], [7.674, 0.887, 12.462], [9.207, 3.542, 12.462], [6.137, 7.087, 10.207], [3.069, 1.772, 10.207], [4.603, 4.429, 10.207], [9.206, 7.087, 10.207], [6.137, 1.772, 10.207], [7.672, 4.429, 10.207], [12.275, 7.087, 10.207], [9.206, 1.772, 10.207], [10.74, 4.429, 10.207], [4.605, 6.201, 7.965], [1.536, 0.886, 7.965], [3.07, 3.544, 7.965], [7.674, 6.201, 7.965], [4.605, 0.886, 7.965], [6.139, 3.544, 7.965], [10.742, 6.201, 7.965], [7.674, 0.886, 7.965], [9.208, 3.544, 7.965], [0.002, 0.001, 6.7], [1.536, 2.658, 6.7], [3.071, 5.316, 6.7], [3.071, 0.001, 6.7], [4.605, 2.658, 6.7], [6.139, 5.316, 6.7], [6.139, 0.001, 6.7], [7.674, 2.658, 6.7], [9.208, 5.316, 6.7], [6.14, 7.088, 5.5], [3.071, 1.773, 5.5], [4.606, 4.43, 5.5], [9.209, 7.088, 5.5], [6.14, 1.773, 5.5], [7.674, 4.43, 5.5], [12.277, 7.088, 5.5], [9.209, 1.773, 5.5], [10.743, 4.43, 5.5], [6.751, 5.147, 19.846], [3.444, 4.044, 20.011], [9.412, 2.898, 20.004], [6.108, 1.761, 19.681], [7.45, 8.608, 19.853], [13.302, 7.463, 19.842], [10.036, 6.274, 19.995], [8.711, 4.77, 22.954], [5.43, 3.626, 22.996], [2.165, 2.494, 22.96], [8.062, 1.376, 23.012], [9.403, 8.194, 23.001], [6.099, 7.06, 22.9], [12.017, 5.937, 22.956], [10.688, 4.414, 25.911], [7.4, 3.275, 25.911], [4.112, 2.136, 25.911], [0.824, 0.997, 25.911], [11.345, 7.831, 25.911], [8.057, 6.692, 25.911], [4.77, 5.553, 25.911], [6.742, 5.173, 28.771], [3.454, 4.034, 28.771], [9.373, 2.895, 28.771], [6.085, 1.756, 28.771], [7.4, 8.59, 28.771], [13.318, 7.451, 28.771], [10.03, 6.312, 28.771]]}, "structure_relaxed_by_DFT": {"cell_angstrom": [[9.206, 0.0, 0.0], [4.603, 7.973, 0.0], [0.0, 0.0, 34.271]], "elements": ["Al", "Al", "Al", "Al", "Al", "Al", "Al", "Al", "Al", "Ta", "Ta", "Ta", "Ta", "Ta", "Ta", "Ta", "Ta", "Ta", "C", "C", "C", "C", "C", "C", "C", "C", "C", "Ta", "Ta", "Ta", "Ta", "Ta", "Ta", "Ta", "Ta", "Ta", "Al", "Al", "Al", "Al", "Al", "Al", "Al", "Al", "Al", "Ta", "Ta", "Ta", "Ta", "Ta", "Ta", "Ta", "Ta", "Ta", "C", "C", "C", "C", "C", "C", "C", "C", "C", "Ta", "Ta", "Ta", "Ta", "Ta", "Ta", "Ta", "Ta", "Ta", "Pb", "Pb", "Pb", "Pb", "Pb", "Pb", "Pb", "Pb", "Pb", "Pb", "Pb", "Pb", "Pb", "Pb", "Pb", "Pb", "Pb", "Pb", "Pb", "Pb", "Pb", "Pb", "Pb", "Pb", "Pb", "Pb", "Pb", "Pb"], "positions_angstrom": [[4.65, 6.198, 17.162], [1.507, 0.848, 17.161], [3.059, 3.563, 17.148], [7.651, 6.239, 17.163], [4.494, 0.845, 17.171], [6.153, 3.649, 17.169], [10.728, 6.181, 17.149], [7.756, 0.816, 17.17], [9.228, 3.544, 17.149], [6.136, 7.086, 14.933], [3.063, 1.781, 14.944], [4.611, 4.437, 14.95], [9.194, 7.09, 14.95], [6.136, 1.771, 14.956], [7.682, 4.427, 14.944], [12.267, 7.077, 14.944], [9.208, 1.76, 14.949], [10.739, 4.428, 14.944], [13.805, 7.968, 13.691], [10.736, 2.656, 13.692], [12.277, 5.312, 13.692], [7.669, 7.976, 13.69], [4.606, 2.659, 13.705], [6.141, 5.314, 13.69], [10.736, 7.974, 13.706], [7.67, 2.653, 13.705], [9.206, 5.318, 13.692], [4.603, 6.198, 12.436], [1.532, 0.886, 12.436], [3.071, 3.541, 12.444], [7.674, 6.201, 12.436], [4.605, 0.888, 12.446], [6.138, 3.54, 12.446], [10.74, 6.204, 12.444], [7.668, 0.885, 12.446], [9.203, 3.541, 12.444], [6.137, 7.087, 10.207], [3.069, 1.772, 10.207], [4.603, 4.429, 10.207], [9.206, 7.087, 10.207], [6.137, 1.772, 10.207], [7.672, 4.429, 10.207], [12.275, 7.087, 10.207], [9.206, 1.772, 10.207], [10.74, 4.429, 10.207], [4.605, 6.201, 7.965], [1.536, 0.886, 7.965], [3.07, 3.544, 7.965], [7.674, 6.201, 7.965], [4.605, 0.886, 7.965], [6.139, 3.544, 7.965], [10.742, 6.201, 7.965], [7.674, 0.886, 7.965], [9.208, 3.544, 7.965], [0.002, 0.001, 6.7], [1.536, 2.658, 6.7], [3.071, 5.316, 6.7], [3.071, 0.001, 6.7], [4.605, 2.658, 6.7], [6.139, 5.316, 6.7], [6.139, 0.001, 6.7], [7.674, 2.658, 6.7], [9.208, 5.316, 6.7], [6.14, 7.088, 5.5], [3.071, 1.773, 5.5], [4.606, 4.43, 5.5], [9.209, 7.088, 5.5], [6.14, 1.773, 5.5], [7.674, 4.43, 5.5], [12.277, 7.088, 5.5], [9.209, 1.773, 5.5], [10.743, 4.43, 5.5], [6.774, 5.159, 19.756], [3.37, 4.029, 19.956], [9.453, 3.002, 19.951], [6.124, 1.765, 19.56], [7.457, 8.616, 19.76], [13.329, 7.468, 19.76], [10.126, 6.224, 19.947], [8.7, 4.762, 22.873], [5.401, 3.653, 22.816], [2.166, 2.509, 22.882], [8.066, 1.384, 22.84], [9.383, 8.187, 22.824], [6.087, 7.075, 22.712], [11.995, 5.949, 22.884], [10.692, 4.407, 25.695], [7.404, 3.268, 25.695], [4.116, 2.13, 25.695], [0.829, 0.99, 25.695], [11.35, 7.824, 25.695], [8.062, 6.685, 25.695], [4.774, 5.546, 25.695], [6.747, 5.167, 28.555], [3.459, 4.028, 28.555], [9.377, 2.889, 28.555], [6.089, 1.75, 28.555], [7.404, 8.584, 28.555], [13.322, 7.445, 28.555], [10.035, 6.306, 28.555]]}, "work_of_adhesion_is_capped": "The calculated work to part is larger than the metal's own work of cohesion, so the work of adhesion is the latter. The work to part is the interface's, and a margin of under about 0.1 J/m² doesn't settle which would break first.", "run_times": ["search of a film's placings with PET-MAD (100 atoms): 43 s on 16 vCPUs (AMD EPYC).", "r²SCAN+rVV10 relaxation of a slab, 5 runs (28 to 100 atoms): 43 to 242 s each on 16 vCPUs (AMD EPYC, Intel Xeon)."]}